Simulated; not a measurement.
{"formula": "La6SbS4", "space_group": "Cmcm", "property": "magnetic ground state among collinear orders", "method": {"name": "r²SCAN+rVV10", "program": "dft", "known_error": "On metals with no moment on V to Ni or in an f shell in our tests, it told rightly whether a magnet has a net moment or is an antiferromagnet in 4 of 7, gave moments to 7 of 18 that have no magnetic order, and made weak magnets' moments several times too large. Its competing phases and elements may have used any of our builds. Put on one zero, their energies agreed within 0.13 meV per atom in nine of ten, but about one magnetic run in fifty ended in another state."}, "notes": ["The moments are spins alone, and a site's is that within a sphere whose radius is about 0.4 of its atom's shortest bond.", "A label such as La2 counts that element's sites, in the structure's order.", "The values leave out spin–orbit coupling.", "r²SCAN+rVV10 can give a metal moments that are too large, or that the real one lacks, and can choose the wrong order."], "caution": "Some of these results are doubtful; see the notes after them.", "structure": {"cell": {"a": 4.243, "b": 13.673, "c": 21.179}, "sites": [["La", "4a", 0, 0, 0], ["La", "4c", 0, 0.1606, 0.25], ["La", "8f", 0, 0.2695, 0.5875], ["La", "8f", 0, 0.4577, 0.1587], ["Sb", "4c", 0, 0.8366, 0.25], ["S", "8f", 0, 0.0935, 0.1223], ["S", "8f", 0, 0.3609, 0.0378]], "relaxed_in": "r²SCAN+rVV10", "starting_structure": "a calculated one from the Alexandria database"}, "values": {"magnetic_order": "antiferromagnetic", "kind_of_order_is_decided_in_this_method": true, "net_moment_μB_per_formula_unit": 0.0, "site_moments_μB": {"La2": [0.1, -0.1], "La4": [0.11, -0.11]}, "list_of_orders": [{"order": "the ground state's order (spins opposed in all of the La2–La2 pairs at 7.18 Å)", "energy_meV_per_magnetic_atom": -7.5}, {"order": "parallel spins", "energy_meV_per_magnetic_atom": 0}, {"order": "no moments", "energy_meV_per_magnetic_atom": 25}]}, "ground_state": {"method": "r²SCAN+rVV10", "program": "dft", "energy_above_hull_meV_per_atom": 46}, "notes_on_the_results": {"notes": ["By their coarse meshes of k-points, the list's energies can be several meV off.", "Spins are parallel out to 4.24 Å, and opposed in all of the La2–La4 pairs at 4.50 Å and in none of the La4–La4 pairs at 5.74 Å.", "This is the lowest state found from eight collinear starts. The list's distances and energies, per magnetic atom, are from rougher runs with fewer k-points, on the structure relaxed from parallel spins. With the two compared states relaxed and with the full k-points, this state lies 9.9 meV per magnetic atom below parallel spins. Most of the moment lies outside the spheres of the atoms that count as magnetic, so these energies aren't couplings between those atoms' spins. The atoms that count as magnetic here are half of the La."]}}